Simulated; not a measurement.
{"formula": "MgRh3B2", "space_group": "P6/mmm", "property": "plasma frequency and Fermi velocity", "method": {"name": "r²SCAN", "program": "The DFT code and BoltzTraP2 26.3.1", "known_error": "In our tests on 28 metals, its plasma frequencies missed the measured ones by 13% in the median and were mostly too high, most of all in the magnets Fe and FeSn, at 1.7 and 2.6 times the measured."}, "notes": ["BoltzTraP2 interpolated the bands from 1403 irreducible k-points. The sums over the Fermi surface are at 300 K, without spin–orbit coupling. The plasma frequency is Drude's, unscreened. All electrons are taken to have one mean free path λ, which isn't calculated. Correlations that make electrons heavier are left out."], "values": {"plasma_frequency_eV": 4.4, "rms_fermi_velocity_1e5_m_per_s": 7.39, "resistivity_times_mean_free_path_1e-16_ohm_m2": 19.0, "lowest_plasma_frequency_eV": 4.11, "highest_plasma_frequency_eV": 4.94, "resistivity_times_mean_free_path_along_best_axis_1e-16_ohm_m2": 15.7, "resistivity_times_mean_free_path_along_worst_axis_1e-16_ohm_m2": 21.2}, "structure": {"cell": {"a": 5.494, "c": 2.868}, "sites": [["Mg", "1a", 0, 0, 0], ["Rh", "3g", 0.5, 0, 0.5], ["B", "2c", "1/3", "2/3", 0]], "relaxed_in": "r²SCAN", "starting_structure": "a calculated one, made by putting other elements into a structure from the Materials Project or the Crystallography Open Database and relaxing it with the learned potential PET-OMat"}, "ground_state": {"method": "r²SCAN", "program": "dft", "energy_above_hull_meV_per_atom": 23, "magnetic_order": "none"}, "notes_on_the_results": {"notes": ["The plasma frequency is 4.11 eV in the ab plane and 4.94 along c, with a root mean square of 4.40. On their own k-mesh, these sums have 0.17 states per eV and atom at the Fermi level.", "The resistivity times λ is 21.2 × 10⁻¹⁶ Ω m² in the ab plane and 15.7 along c, with a harmonic mean of 19.0."]}, "run_times": {"this_property": ["r²SCAN single point with band energies, 5 runs (6 atoms, 686 k-points): from 8 s to 14 s (both of those: bands at 320 k-points) on 4 vCPUs (AMD EPYC), summing to 53 s.", "r²SCAN single point with band energies, 2 runs (6 atoms, 686 k-points): 6 s (bands at 561 k-points) and 9 s (bands at 1,403 k-points) on 16 vCPUs (AMD EPYC).", "BoltzTraP2, band interpolation and Boltzmann transport, 4 runs (6 atoms, 4 bands): from 8 s (108 irreducible k-points) to 23 s (1,403 irreducible k-points) on 4 vCPUs (AMD EPYC), summing to 51 s.", "Together these used 11 vCPU-minutes."]}}